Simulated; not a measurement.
{"formula": "RbAuGeS3", "space_group": "C2/m", "property": "Mössbauer parameters", "of": {"nucleus": "197Au"}, "method": {"name": "r²SCAN+rVV10", "program": "dft", "known_error": "Those of linear gold(I) were 11 to 38% too small, and those of square-planar gold(III) up to 1.9 mm/s off, most of all where the measured one is near zero."}, "notes": ["Spin–orbit coupling is left out, which can move the gradients at and beside Au. In our tests it moved some heavy elements' by next to nothing, and Bi's in Bi₂Se₃ by over half.", "The line was fitted to shifts from −1.47 to +2.45 mm/s, so one outside that range may be further off.", "The remaining notes are on the crystal's structure and ground state.", "The gap in r²SCAN+rVV10 is typically 20 to 30% too narrow, by our tests."], "structure": {"cell": {"a": 12.872, "b": 7.139, "c": 7.715, "beta": 111.9}, "sites": [["Rb", "4i", 0.1542, 0, 0.7361], ["Au", "4g", 0, 0.2306, 0], ["Ge", "4i", 0.429, 0, 0.6163], ["S", "4i", 0.3832, 0, 0.3019], ["S", "8j", 0.127, 0.2353, 0.3029]], "relaxed_in": "r²SCAN+rVV10", "starting_structure": "a calculated one from the Alexandria database"}, "values": {"sites": {"Au": {"isomer_shift_mm_per_s": null, "quadrupole_splitting_mm_per_s": -6.1, "Vzz_1e21_V_per_m2": -57.5, "asymmetry": 0.02, "Vzz_axis": "towards a neighbouring S"}}}, "ground_state": {"method": "r²SCAN+rVV10", "program": "dft", "energy_above_hull_meV_per_atom": 7, "magnetic_order": "none"}, "notes_on_the_results": {"notes": ["The parameters are for atoms at rest. Velocities are for the γ ray of 77.3 keV. The splitting has the sign of eQVzz, for the ground level's tabulated quadrupole moment Q of +547 mb (Stone, IAEA, INDC(NDS)-0833, 2021).", "At Au the isomer shift comes out as +3.00 mm/s.", "By Löwdin's projections in the DFT code, Au's d orbitals hold 9.68 electrons, and dxy + dx²−y² − (dxz + dyz)/2 − dz² is +0.26, with z along the axis of Vzz. These counts move charge from anions to cations, so they compare only between sites with like neighbours, and to about 0.03 electron. A positive imbalance makes Vzz more positive, but uneven p orbitals, which aren't counted, often outweigh it.", "The isomer shift is against a source in Pt, from the density at the nucleus by a straight line that is fitted to the measured shifts of 12 sites. It misses those by nearly a fifth of their range, so the shift isn't given as a value."]}, "run_times": {"this_property": ["r²SCAN+rVV10 single point with electric field gradients (12 atoms, 120 k-points): 34 s on 4 vCPUs (Intel Xeon).", "r²SCAN+rVV10 single point (12 atoms, 120 k-points): 12 s on 16 vCPUs (Intel Xeon).", "Together these used 5.5 vCPU-minutes."]}}